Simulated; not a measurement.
{"formula": "InSb", "space_group": "F-43m", "property": "point defect", "of": {"defect": "interstitial Sb"}, "method": {"name": "HSE06 supercell at one k-point, with the atoms relaxed from where r²SCAN+rVV10 left them after a search in PBEsol, and corrected for its size, with r²SCAN+rVV10's changes of energy in a larger supercell of 128 atoms", "program": "VASP 6.6.1, with our DFT code for the band gap and the permittivities, our DFT code for the step to the valence-band top, and pydefect 0.10.1 for the correction", "known_error": "This sort of defect wasn't checked systematically, but donors' levels deeper than 0.1 eV were 0.3 eV from measured ones on average, and anion vacancies' 0.5 eV; those tests had no larger supercell and no relaxation in the hybrid. Any check of this hybrid's levels against measurement, here or in the notes, used r²SCAN's step from the supercell's highest filled level to the valence-band top. None was repeated with the hybrid's own step, which is used here. That step is calculated in our DFT code, and is taken to be the same in VASP."}, "notes": ["Charges from +1 to −3 were calculated, in a supercell of 54 atoms whose images lie 13.8 Å apart. There, at one mean-value k-point, away from Γ, VASP relaxed 19 defect structures with PBEsol, and then, with r²SCAN+rVV10, the best at each charge that the defect held. A relaxation stops, often at its first step in the second functional, once it is predicted to gain under 4 meV more in the first or 8 meV in the second, and that gain is counted. One that runs out of steps may have up to 50 meV left. The size correction (after Kumagai and Oba) uses a static permittivity of 16.0, from our DFT code's perturbation theory with r²SCAN. That functional gives this crystal a direct gap of only 0.12 eV, so the permittivity is a rough one, from a coarse k-mesh that avoids the points of high symmetry.", "Each charge's spin was chosen in PBEsol, at a k-point that splits degenerate levels, so a higher one may be the true one. Only the nearest neighbours are listed, so longer bonds may be left out.", "The remaining notes are on the crystal's structure and ground state.", "With spin–orbit coupling a gap in r²SCAN+rVV10 is usually too narrow, so it needn't be nearer the real one than the gap without."], "caution": "The crystal's structure or ground state is in some doubt; see the notes after the results.", "structure": {"cell": {"a": 6.521}, "sites": [["In", "4a", 0, 0, 0], ["Sb", "4c", 0.25, 0.25, 0.25]], "relaxed_in": "r²SCAN+rVV10", "starting_structure": "a measured one from the Crystallography Open Database"}, "values": {"host_band_gap_eV": 0.36, "stable_charges": [1, 0], "transition_levels": [{"charges": "+1/0", "above_valence_band_eV": 0.21, "below_conduction_band_eV": 0.15}]}, "ground_state": {"method": "r²SCAN+rVV10", "program": "our DFT code", "energy_above_hull_meV_per_atom": 0, "magnetic_order": "none"}, "notes_on_the_results": {"notes": ["VASP then relaxed the perfect cell and five of the defect's structures in HSE06, on the same lattice but without dispersion forces. The perfect cell's atoms hardly moved. The valence-band top is the perfect cell's highest level, moved by HSE06's own step from its k-point to the true top, and the gap of 0.4 eV is HSE06's by our DFT code. Spin–orbit coupling is left out, and may narrow that gap by up to a few tenths of an eV. The step from the perfect cell's highest filled level to the valence-band top is 0.17 eV, by two HSE06 runs in our DFT code on r²SCAN+rVV10's structures: the perfect supercell at its one k-point, and the crystal's own cell on a k-mesh. Having only one k-point shifts that level, usually downwards through the exact exchange, and counting the step from it cancels that error.", "With r²SCAN+rVV10, VASP also relaxed the states that are stable or nearly so in a larger supercell, of 128 atoms whose images lie 18.4 Å apart, and corrected them likewise. That changed their energies by +0.11 eV at +1, +0.13 eV at 0 and +0.11 eV at −1. HSE06 wasn't run in that cell, and its energies at those charges are given the same changes.", "As the Fermi level rises through the gap, the defect's charge goes from +1 to 0. (+1/0) lies 0.21 eV above the valence-band top and 0.15 eV below the conduction-band bottom. No negative state was found to be stable in the gap (though the crossing (0/−1) lies only 0.45 eV inside the conduction band).", "Counting from the valence-band top, the study from r²SCAN+rVV10's energies, in the same gap, has (+1/0) at 0.19 eV.", "At a charge of 0, with one unpaired electron and 61% of the atoms' spin on two Sb, it has 3 In at 2.73 to 3.02 Å and 2 Sb at 2.91 to 3.21 Å, and one Sb atom has moved 1.6 Å away from it. At a charge of +1, it has 3 Sb at 2.85 to 2.88 Å and 4 In at 3.02 to 3.26 Å, and one In atom has moved 0.7 Å towards it.", "The defect's own relaxation in HSE06 gained 0.03 eV at +1, 0.02 eV at 0, 0.02 eV at −1, 0.02 eV at −2 and 0.03 eV at −3.", "The remaining notes are on the crystal's structure and ground state.", "In r²SCAN+rVV10, a gap as narrow as this crystal's is often half the real one, or less."]}, "run_times": {"this_property": ["Our DFT code, r²SCAN single point, 2 runs (2 atoms): 3 s (8×8×8 k-mesh) and 7 s (5×5×5 k-mesh) on 4 vCPUs (Intel Xeon).", "Our DFT code, r²SCAN single point with band energies, 4 runs (2 atoms, 7×7×7 k-mesh): from 4 s (bands at 4 k-points) to 12 s (bands at 2 k-points) on 4 vCPUs (Intel Xeon), summing to 30 s.", "Our DFT code, HSE06 single point (2 atoms, 6×6×6 k-mesh): 5 s on 16 vCPUs (Intel Xeon).", "Our DFT code, HSE06 single point with band energies, 3 runs (2 atoms, 6×6×6 k-mesh, bands at 2 k-points): 9 to 46 s each on 16 vCPUs (Intel Xeon), summing to 65 s.", "Our DFT code, r²SCAN DFPT permittivity and Born charges with their ground state (2 atoms, 5×5×5 k-mesh): 37 s on 4 vCPUs (Intel Xeon).", "Our DFT code, r²SCAN DFPT Γ-point phonons with their ground state (2 atoms, 5×5×5 k-mesh): 40 s on 4 vCPUs (Intel Xeon).", "pydefect, finite-size charge corrections, 27 runs: 2 to 3 s each on 4 vCPUs (AMD EPYC), summing to 55 s.", "Our DFT code, HSE06 single point of the perfect supercell for the step to the valence-band top (54 atoms, 1 k-point): 20 s on 16 vCPUs (Intel Xeon).", "Our DFT code, HSE06 single point with band edges for the step to the valence-band top (2 atoms, 392 k-points): 8 s on 16 vCPUs (Intel Xeon).", "Its runs, timed or not, include those on the perfect crystal, and the semilocal search for the defect's structures."]}}